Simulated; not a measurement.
{"material": "amorphous SiO₂/largely crystalline HfO₂ with an oxide layer of 75% Pa and 25% V", "family": "dipole layers between amorphous silica and largely crystalline hafnia", "design": {"dopant": "V", "codopant": "Pa", "share": 75}, "added_cations_1e14_per_cm2": {"Pa": 5.44, "V": 1.81}, "method": "Learned potentials made this structure. NEP89 quenched the two films, and PET-MAD relaxed them, and then, with every mass set to 25 u, melted the middle of the stack at 5000 K, held it at 3200 K for 4.5 ps, cooled it to 1400 K in 9 ps and then to 100 K, and relaxed it. r²SCAN at 500 eV (PAW, Γ point, dipole correction) then relaxed it for up to 12 steps, towards 0.12 eV/Å. Atoms tagged 0 stayed where the potentials put them, and those tagged 2 moved as one body. The undoped stacks' and crystalline oxides' values were calculated beforehand in the DFT code, with the same PAW files. A threshold shift is the vacuum step of a blank, which is the same stack with a layer of HfO₂, less this stack's.", "check_against_measurements": "This method missed its check: for six elements, differences between mean shifts were 0.32 V off, where 0.25 was allowed and predicting no change gives 0.44. That supports a large change's direction, and not its size. The other quantities are unchecked. No measured shift was compared for Pa. No measured shift was compared for V.", "limits": "There is no silicon channel, gate metal or fixed charge, and the layer was put at the interface by hand. The potentials have no explicit long-range electrostatics. PET-MAD's energies favour large dipoles more than r²SCAN's do, so it probably exaggerates differences between layers. The slab's free faces can set its gap. The melt's height is fixed by an assumed volume for each oxide, which the added thickness mostly repeats.", "note": "This is one small glass. Its step scatters from glass to glass by 0.6 to 1.2 V, depending on the layer, so only the mean of many is a prediction. A state's shares are as the DFT code divides it among the atoms, and another division would give other shares.", "zero_of_the_shifts": "The blank only adds HfO₂ to HfO₂, which should shift nothing, yet its vacuum step lies 0.26 ± 0.05 V from that of the stack with no layer, for an unknown cause. So the zero of these shifts is unsure by about that much, and those from the blank were mostly more negative than the measured ones.", "threshold_shift_of_all_cells_V": {"mean": -0.267, "standard_error": 0.06, "cells": 127, "mean_from_the_stack_with_no_layer": -0.001}, "r2SCAN": {"vacuum_step_hafnia_less_silica_eV": -0.911, "slab_gap_eV": 2.125, "highest_filled_state_shares": {"O": 0.75, "Si": 0.0, "Hf": 0.01, "Pa": 0.23, "V": 0.0}, "lowest_empty_state_shares": {"O": 0.09, "Si": 0.0, "Hf": 0.0, "Pa": 0.89, "V": 0.01}, "threshold_shift_V": -0.784, "largest_force_left_eV_per_angstrom": 0.17, "dopants": {"Pa": {"effective_coordination_number": 5.18, "oxygen_bond_angstrom": 2.167, "share_of_its_oxygens_on_Si": 0.16, "share_of_its_oxygens_on_Hf": 0.75}, "V": {"effective_coordination_number": 3.81, "oxygen_bond_angstrom": 1.711, "share_of_its_oxygens_on_Si": 0.12, "share_of_its_oxygens_on_Hf": 0.5}}, "Si_O_Si_bridges": 43, "oxygens_on_one_Si": 10, "O_O_bonds": 0}, "structure_from_the_learned_potentials": {"cell_angstrom": [10.5, 10.5, 30.0], "elements": "O O O O O Si Si O O O O O O O Si O O Si O O O Si Si Si Si O O Si O O O Si O Si O O O O O O O Si O O O Si O Si O O Si Si O O Si O Si O O Si Si O O O Si O Si O O Si O Si O O O O Hf Hf O Hf Hf O O O O O O O O Hf O O Hf Hf O Hf O Hf Hf O O O Hf O Hf Hf O Hf O Hf O O O O Hf O Hf Hf O Hf O Hf O Hf O O O O O O O O O O O O O O O Hf Hf Hf O O O O O O O O Pa Pa Pa O O Pa O O Pa O V O O O O V O Pa O O O O", "tags": "0001000011000001111000010111010011111001001001101011111011010011100111102112122122111112222121222111112112221121221212221112111222121122212121121111111111111111111111111111", "positions_angstrom": [[8.595, 2.858, 5.233], [7.49, 2.323, 7.544], [4.572, 2.184, 7.828], [2.722, 6.962, 11.934], [8.938, 7.068, 8.485], [7.246, 3.088, 6.134], [4.482, 1.883, 6.239], [7.182, 4.684, 6.417], [7.622, 3.037, 11.441], [3.459, 0.726, 9.677], [0.291, 10.341, 7.898], [3.583, 8.041, 5.782], [9.866, 8.601, 6.192], [5.073, 6.066, 6.346], [10.054, 2.414, 5.836], [4.52, 3.908, 15.966], [9.841, 4.36, 11.453], [4.588, 1.837, 9.411], [4.121, 3.039, 10.383], [5.875, 2.416, 5.555], [7.478, 7.368, 6.383], [3.532, 6.531, 6.386], [8.811, 2.454, 8.466], [4.237, 8.798, 14.398], [6.568, 6.095, 6.92], [8.696, 3.842, 9.218], [2.472, 9.021, 10.498], [1.45, 3.635, 13.479], [2.935, 6.519, 7.906], [4.343, 4.782, 12.331], [10.207, 0.818, 5.498], [3.209, 9.513, 6.369], [2.554, 3.296, 20.778], [10.064, 8.58, 11.655], [3.553, 5.421, 9.941], [0.922, 8.933, 12.486], [8.986, 1.156, 9.432], [2.65, 5.409, 5.572], [6.499, 6.269, 8.541], [6.012, 1.286, 9.968], [4.184, 0.282, 5.994], [2.167, 3.931, 6.113], [1.064, 5.428, 9.816], [8.343, 9.506, 8.01], [10.048, 2.59, 7.446], [7.703, 6.742, 9.508], [5.639, 9.55, 14.561], [9.527, 10.202, 8.908], [7.749, 5.67, 10.704], [0.786, 3.398, 5.409], [3.948, 6.066, 11.359], [2.414, 8.56, 12.044], [9.974, 9.378, 10.219], [4.984, 9.053, 9.74], [0.442, 5.528, 11.34], [2.064, 4.099, 7.747], [3.514, 9.644, 9.473], [3.461, 9.276, 13.031], [1.741, 9.798, 5.774], [8.433, 4.225, 10.755], [8.673, 8.107, 7.216], [3.147, 9.31, 7.971], [10.224, 6.974, 11.396], [5.247, 7.048, 11.403], [5.916, 8.448, 10.893], [3.262, 2.797, 5.708], [2.335, 5.307, 8.818], [7.347, 8.124, 10.24], [6.238, 9.569, 12.021], [4.037, 3.168, 12.003], [8.852, 9.026, 12.563], [0.245, 10.005, 6.308], [3.916, 2.787, 24.7], [7.282, 4.79, 16.322], [2.299, 8.978, 18.392], [1.475, 2.786, 24.76], [9.715, 1.069, 19.977], [2.624, 4.536, 24.335], [9.124, 8.035, 22.746], [3.576, 7.667, 17.155], [0.036, 6.285, 23.236], [9.165, 9.791, 24.696], [0.15, 2.611, 13.442], [2.365, 1.566, 16.868], [4.414, 7.169, 14.323], [10.393, 7.264, 18.876], [1.281, 0.975, 19.43], [9.164, 2.79, 24.699], [6.723, 2.788, 24.753], [2.623, 1.035, 24.334], [6.404, 1.038, 22.935], [4.888, 6.471, 21.204], [7.87, 4.537, 24.327], [9.366, 7.943, 20.601], [1.475, 9.784, 24.759], [0.038, 2.787, 23.23], [9.127, 1.044, 22.742], [6.184, 0.437, 19.971], [6.357, 7.524, 19.99], [5.305, 9.395, 21.023], [0.076, 6.31, 21.19], [7.726, 9.156, 20.112], [2.624, 8.034, 24.336], [9.052, 2.766, 15.613], [5.666, 4.625, 17.516], [5.286, 6.288, 23.226], [6.4, 4.538, 22.936], [7.871, 8.037, 24.328], [3.887, 4.057, 18.494], [7.505, 8.996, 14.06], [3.876, 1.038, 22.748], [7.762, 1.689, 20.409], [6.724, 6.288, 24.752], [3.917, 9.79, 24.706], [2.773, 1.276, 20.732], [3.875, 8.042, 22.749], [7.946, 9.248, 17.704], [7.873, 1.038, 24.326], [1.152, 1.037, 22.944], [0.039, 9.785, 23.229], [9.718, 10.023, 18.414], [4.157, 4.63, 20.445], [7.135, 3.37, 18.418], [5.286, 2.787, 23.227], [7.834, 6.492, 20.868], [10.329, 2.784, 21.041], [2.601, 2.835, 12.641], [1.15, 4.538, 22.949], [1.477, 6.285, 24.767], [3.92, 6.288, 24.703], [2.455, 9.823, 21.25], [6.725, 9.788, 24.754], [3.333, 9.055, 15.749], [2.565, 5.99, 20.174], [9.121, 4.544, 22.744], [3.873, 4.542, 22.746], [9.165, 6.287, 24.708], [5.544, 3.164, 21.068], [1.152, 8.032, 22.947], [8.862, 3.87, 17.32], [5.286, 9.788, 23.23], [2.685, 3.538, 16.773], [4.329, 1.088, 19.669], [6.402, 8.039, 22.937], [5.969, 5.32, 19.463], [7.22, 7.082, 14.041], [4.511, 7.866, 18.968], [8.247, 9.317, 15.802], [9.152, 4.705, 19.292], [0.054, 0.6, 15.378], [6.86, 1.192, 11.922], [3.084, 8.113, 20.565], [5.869, 5.515, 14.469], [10.244, 9.714, 21.077], [1.145, 3.996, 18.123], [0.784, 4.556, 20.037], [5.102, 2.119, 12.616], [1.815, 3.912, 15.014], [1.111, 10.492, 17.368], [6.499, 10.494, 18.125], [9.614, 1.677, 14.504], [1.286, 5.039, 12.648], [9.58, 2.16, 18.293], [7.252, 7.498, 18.198], [8.18, 0.918, 13.686], [0.376, 6.899, 17.252], [5.066, 6.414, 16.792], [7.539, 4.02, 20.454], [0.313, 8.366, 16.443], [6.807, 4.102, 13.701], [9.874, 5.653, 16.706], [2.079, 6.369, 17.132]]}, "structure_after_r2SCAN": {"cell_angstrom": [10.5, 10.5, 30.0], "elements": "O O O O O Si Si O O O O O O O Si O O Si O O O Si Si Si Si O O Si O O O Si O Si O O O O O O O Si O O O Si O Si O O Si Si O O Si O Si O O Si Si O O O Si O Si O O Si O Si O O O O Hf Hf O Hf Hf O O O O O O O O Hf O O Hf Hf O Hf O Hf Hf O O O Hf O Hf Hf O Hf O Hf O O O O Hf O Hf Hf O Hf O Hf O Hf O O O O O O O O O O O O O O O Hf Hf Hf O O O O O O O O Pa Pa Pa O O Pa O O Pa O V O O O O V O Pa O O O O", "tags": "0001000011000001111000010111010011111001001001101011111011010011100111102112122122111112222121222111112112221121221212221112111222121122212121121111111111111111111111111111", "positions_angstrom": [[8.595, 2.858, 5.233], [7.49, 2.323, 7.544], [4.572, 2.184, 7.828], [2.756, 7.016, 12.071], [8.938, 7.068, 8.485], [7.246, 3.088, 6.134], [4.482, 1.883, 6.239], [7.182, 4.684, 6.417], [7.62, 3.02, 11.348], [3.438, 0.743, 9.679], [0.291, 10.341, 7.898], [3.583, 8.041, 5.782], [9.866, 8.601, 6.192], [5.073, 6.066, 6.346], [10.054, 2.414, 5.836], [4.6, 3.744, 15.882], [9.815, 4.375, 11.482], [4.584, 1.84, 9.406], [4.179, 3.079, 10.361], [5.875, 2.416, 5.555], [7.478, 7.368, 6.383], [3.532, 6.531, 6.386], [8.811, 2.454, 8.466], [4.162, 9.097, 14.52], [6.568, 6.095, 6.92], [8.726, 3.854, 9.21], [2.502, 9.013, 10.536], [1.525, 3.578, 13.389], [2.935, 6.519, 7.906], [4.35, 4.819, 12.354], [10.207, 0.818, 5.498], [3.209, 9.513, 6.369], [2.667, 3.246, 20.666], [10.055, 8.564, 11.652], [3.502, 5.47, 9.992], [0.89, 8.974, 12.492], [8.981, 1.155, 9.434], [2.65, 5.409, 5.572], [6.499, 6.269, 8.541], [6.001, 1.26, 9.958], [4.184, 0.282, 5.994], [2.167, 3.931, 6.113], [1.03, 5.406, 9.772], [8.343, 9.506, 8.01], [10.048, 2.59, 7.446], [7.697, 6.759, 9.499], [5.599, 9.8, 14.542], [9.527, 10.202, 8.908], [7.755, 5.693, 10.69], [0.786, 3.398, 5.409], [3.927, 6.105, 11.407], [2.399, 8.606, 12.099], [9.966, 9.373, 10.218], [4.98, 9.078, 9.725], [0.447, 5.504, 11.306], [2.064, 4.099, 7.747], [3.5, 9.655, 9.478], [3.393, 9.378, 13.104], [1.741, 9.798, 5.774], [8.43, 4.249, 10.742], [8.673, 8.107, 7.216], [3.147, 9.31, 7.971], [10.279, 6.969, 11.386], [5.228, 7.09, 11.426], [5.902, 8.466, 10.882], [3.262, 2.797, 5.708], [2.335, 5.307, 8.818], [7.323, 8.142, 10.214], [6.224, 9.586, 12.013], [4.121, 3.21, 11.984], [8.8, 8.932, 12.532], [0.245, 10.005, 6.308], [4.024, 2.766, 24.566], [7.342, 4.605, 16.208], [2.472, 8.792, 18.295], [1.582, 2.766, 24.626], [9.896, 1.023, 19.8], [2.731, 4.515, 24.201], [9.232, 8.015, 22.612], [3.768, 7.543, 16.867], [0.143, 6.264, 23.102], [9.272, 9.77, 24.562], [0.252, 2.525, 13.312], [2.403, 1.611, 16.784], [4.29, 7.484, 14.804], [10.572, 7.106, 18.752], [1.456, 0.893, 19.259], [9.272, 2.77, 24.565], [6.83, 2.767, 24.619], [2.73, 1.015, 24.2], [6.511, 1.018, 22.801], [5.023, 6.45, 21.041], [7.977, 4.517, 24.193], [9.511, 7.916, 20.463], [1.582, 9.764, 24.625], [0.145, 2.767, 23.096], [9.234, 1.023, 22.608], [6.365, 0.368, 19.835], [6.533, 7.426, 19.755], [5.404, 9.276, 20.8], [0.184, 6.302, 21.073], [7.843, 9.101, 19.953], [2.731, 8.014, 24.202], [9.204, 2.718, 15.49], [5.767, 4.322, 17.47], [5.393, 6.268, 23.092], [6.507, 4.518, 22.802], [7.978, 8.016, 24.194], [3.953, 3.979, 18.416], [7.438, 9.065, 14.012], [3.984, 1.018, 22.614], [7.925, 1.623, 20.282], [6.831, 6.268, 24.618], [4.024, 9.77, 24.572], [2.904, 1.22, 20.605], [3.982, 8.021, 22.615], [8.157, 9.26, 17.561], [7.98, 1.018, 24.192], [1.259, 1.016, 22.81], [0.146, 9.765, 23.095], [9.934, 9.976, 18.261], [4.265, 4.594, 20.348], [7.296, 3.237, 18.351], [5.393, 2.767, 23.093], [7.972, 6.438, 20.708], [10.457, 2.756, 20.908], [2.709, 2.777, 12.61], [1.257, 4.518, 22.815], [1.584, 6.265, 24.633], [4.027, 6.268, 24.569], [2.6, 9.761, 21.085], [6.832, 9.768, 24.62], [3.247, 9.414, 15.873], [2.668, 5.918, 20.094], [9.228, 4.523, 22.61], [3.98, 4.521, 22.612], [9.272, 6.266, 24.573], [5.68, 3.121, 20.951], [1.259, 8.011, 22.813], [9.012, 3.793, 17.245], [5.393, 9.768, 23.096], [2.731, 3.563, 16.686], [4.497, 1.036, 19.59], [6.509, 8.018, 22.803], [6.121, 5.195, 19.345], [7.094, 7.196, 14.169], [4.701, 7.705, 18.716], [8.335, 9.445, 15.658], [9.264, 4.623, 19.21], [0.185, 0.54, 15.274], [6.909, 1.198, 11.862], [3.351, 8.098, 20.364], [5.971, 5.482, 14.573], [10.35, 9.686, 20.945], [1.19, 4.073, 18.028], [0.912, 4.556, 19.99], [5.231, 2.205, 12.587], [1.84, 3.888, 14.924], [1.422, 10.345, 17.198], [6.692, 10.492, 17.99], [9.742, 1.603, 14.403], [1.373, 4.966, 12.532], [9.72, 2.115, 18.142], [7.491, 7.476, 18.001], [8.275, 0.926, 13.528], [0.549, 6.764, 17.127], [5.236, 6.142, 16.696], [7.673, 3.957, 20.382], [0.445, 8.254, 16.366], [6.952, 4.4, 13.45], [9.98, 5.594, 16.549], [2.281, 6.24, 16.895]]}, "run_times": ["melt and quench of 2 cells with the learned potential PET-MAD, 64 runs (172 atoms): 1,989 to 6,439 s each on 4 vCPUs (AMD EPYC, Intel Xeon).", "r²SCAN relaxation, 128 runs (172 atoms): 423 to 2,079 s each on 16 vCPUs (AMD EPYC, Intel Xeon).", "HSE06 single point, 4 runs (172 atoms): 623 to 1,666 s each on 16 vCPUs (AMD EPYC, Intel Xeon)."]}